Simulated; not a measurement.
{"formula": "RhIr2", "space_group": "P4/mmm", "property": "relaxed structure and formation energy", "method": {"name": "r²SCAN", "program": "our DFT code", "known_error": "On alloys and other crystals with few anions or none in our tests, it missed measured formation enthalpies by 0.05 eV per atom and volumes by 1.5% on average. Its competing phases and elements may have used any of our builds. Put on one zero, their energies agreed within 0.13 meV per atom in nine of ten, but about one magnetic run in fifty ended in another state."}, "notes": ["A learned potential took the relaxation's first steps, and DFT finished it. No distortion of lower symmetry was looked for, except any that an order of spins or orbitals brings, so the crystal may be unstable against one.", "The values with spin–orbit coupling rest on a further run, with no atom moved. All the others leave it out. In our tests on six compounds, our DFT code and VASP differed by 0.01 eV per atom on average in the coupling's effect on the formation energy.", "The hull is built from a list of measured and predicted phases of these elements, in the same method. Most of those were relaxed by a learned potential and then loosely by DFT, which in a few left the potential's cell as it was.", "In our tests the cohesive energies of 22 transition metals missed by 0.4 eV per atom on average, and a compound carries its elements' errors in proportion.", "The states at the Fermi level are averaged over about 0.1 eV.", "A label such as Ir1 counts that element's sites, in the structure's order.", "The formation energy is relative to fcc Rh and fcc Ir."], "structure": {"cell": {"a": 2.707, "c": 11.491}, "sites": [["Rh", "2g", 0, 0, 0.3344], ["Ir", "1a", 0, 0, 0], ["Ir", "1d", 0.5, 0.5, 0.5], ["Ir", "2h", 0.5, 0.5, 0.1663]], "relaxed_in": "r²SCAN", "before_relaxation": {"source": "a calculated one from the Alexandria database", "space_group": "P4/mmm", "cell": {"a": 2.733, "c": 11.578}, "sites": [["Rh", "2g", 0, 0, 0.3343], ["Ir", "1a", 0, 0, 0], ["Ir", "1d", 0.5, 0.5, 0.5], ["Ir", "2h", 0.5, 0.5, 0.1655]]}}, "values": {"formation_energy_eV_per_atom": -0.014, "energy_above_hull_meV_per_atom": 13, "cohesive_energy_eV_per_atom": 6.58, "band_gap_eV": 0.0, "states_at_fermi_level_per_eV_per_atom": 0.98, "unenhanced_sommerfeld_coefficient_mJ_per_K2_per_mol_of_atoms": 2.3, "density_g_per_cm3": 19.22, "volume_Å3_per_atom": 14.04, "magnetic_order": "none", "formation_energy_with_spin_orbit_eV_per_atom": -0.024, "band_gap_with_spin_orbit_eV": 0.0, "states_at_fermi_level_with_spin_orbit_per_eV_per_atom": 0.97, "dimensions_of_bonding": 3, "is_polar": false, "nearest_neighbours_Å": {"Rh–Ir": 2.7, "Ir–Ir": 2.71}, "neighbours": {"Rh": "8 Ir (4 at 2.70 and 4 at 2.72 Å) and 4 Rh at 2.71 Å [cuboctahedron]", "Ir1": "12 Ir at 2.71 Å [cuboctahedron]", "Ir2": "8 Rh at 2.70 Å and 4 Ir at 2.71 Å [cuboctahedron]", "Ir3": "8 Ir at 2.71 Å and 4 Rh at 2.72 Å [cuboctahedron]"}, "lowest_mixture_of_other_formulas": [{"formula": "RhIr3", "space_group": "I4/mmm", "share_of_atoms": 0.571, "formation_energy_eV_per_atom": -0.02, "structure_is_from": "the Materials Project"}, {"formula": "Rh4Ir5", "space_group": "I4/mmm", "share_of_atoms": 0.429, "formation_energy_eV_per_atom": -0.028, "structure_is_from": "OQMD"}], "energy_above_that_mixture_meV_per_atom": 9}, "notes_on_the_results": {"notes": ["The crystal lies 13 meV per atom above another structure of this formula, one from Alexandria in space group Immm. That structure has a formation energy of −0.027 eV per atom and 14.0 Å³ per atom, and is listed with 3 atoms in its primitive cell. On its own mesh of k-points, that structure's gap is zero in r²SCAN.", "No lower state came from starting with parallel or opposed spins."]}, "run_times": {"relaxation_and_ground_state": ["The learned potential PET-MAD, first guess at the structure, which DFT may not use (6 atoms): 12 s on 4 vCPUs (AMD EPYC).", "Our DFT code, r²SCAN single point, 20 runs: from 5 s (6 atoms, 507 k-points, light settings) to 42 s (12 atoms, 200 k-points, spin-polarised, light settings) on 4 vCPUs, summing to 4.7 min.", "Our DFT code, r²SCAN relaxation (6 atoms, 484 k-points, 5 steps): 14 s on 4 vCPUs (Intel Xeon).", "Our DFT code, r²SCAN single point with band energies (6 atoms, 512 k-points, bands at 241 k-points): 23 s on 4 vCPUs (Intel Xeon).", "Our DFT code, r²SCAN single point with density of states (6 atoms, 363 k-points, 2,904-point k-mesh for the density of states): 18 s on 4 vCPUs (Intel Xeon).", "Our DFT code, r²SCAN+SOC single point with density of states (6 atoms, 363 k-points, 2,904-point k-mesh for the density of states): 29 s on 16 vCPUs (Intel Xeon).", "Together these used 31 vCPU-minutes."]}}